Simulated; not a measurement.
{"material": "Ti₃Sb on α-Ga₂O₃(11-20)", "family": "contacts to zinc oxide and gallium oxide", "design": {"semiconductor": "alpha-Ga2O3", "face": "(11-20)", "contact": "Ti3Sb"}, "name": "Ti₃Sb on α-Ga₂O₃(11-20)", "semiconductor": "alpha-Ga2O3", "semiconductor_face": "(11-20)", "contact": "Ti3Sb", "contact_structure": "relaxed from COD 1531827", "contact_space_group": "Pm-3n", "spin": "none, so any magnetic order is left out", "terminating_element": null, "segregated_element": null, "method": "Periodic cells of alternating semiconductor and contact, each with two interfaces and its own orientation of the contact, which takes the strain. The learned potential PET-MAD chose each cell's endings and arrangement. Our DFT code then relaxed all but the semiconductor's middle in r²SCAN (PAW, 480 eV). A barrier joins r²SCAN's Fermi level to the bulk's HSE06 band edges through the electrostatic potential in that middle, with spin–orbit coupling in the valence edge. It and the interface energy are means of the cell's two interfaces. The interface energy is against the bulk semiconductor and the strained contact, whose strain energy is the learned potential's, at the chemical potentials given, which are in the middle of any range that is left free, and against the pure element for any added atoms. That with no reservoir has each cell at the potentials that favour it least, of those that the two crystals allow. A relaxation has settled once its forces are under 0.12 eV/Å and the next step promises under 0.03 eV, or once they are under 0.35 eV/Å and two steps have gained under 0.03 eV.", "check_against_measurements": {"summary": "This method failed its comparison with measurements on such contacts. Against published electron barriers of 28 contacts on ZnO and β-Ga₂O₃, it was 0.57 eV off (root mean square), and 0.28 eV too low on average. The difference between two contacts was 0.75 eV off, which is worse than the 0.25 eV of predicting none, as it makes barriers vary with the metal far more than measured ones do. Compounds and interface energies are unchecked. That comparison came before the search was made to favour stoichiometric faces, and a rerun of most of its cases was still worse than predicting none. The calculated gaps of ZnO and β-Ga₂O₃ are only 2.50 and 4.19 eV, against a measured 3.35 (as quoted in Allen's thesis, University of Canterbury, 2008) and 4.88 (as quoted by Mock et al., Physical Review B 96, 245205, 2017), so hole barriers are probably too low. So these values are this method's, and aren't known to be a real contact's.", "properties": {}}, "notes": ["every interface is clean and at 0 K; the search lets the outer 3 to 4 Å of each crystal mix, which for a reactive metal can take up most or all of the contact, as that may be only 11 Å thick", "the search is short and can miss the lowest arrangement, and the barriers have no image lowering or band bending", "the k-mesh is shifted to leave out the zone's centre, so states at a band's very edge aren't sampled; a negative barrier means that the Fermi level lies in the band, and its size is rough", "VASP supplied the band edges' small steps from the k-mesh to the true extrema, and the spin–orbit shift", "in choosing the cells, any more or less O than a stoichiometric face has was priced at whichever end of the semiconductor's range of chemical potentials favours it least"], "caution": "Some of these results are doubtful; see the notes after them.", "electron_barrier_eV": 0.08, "hole_barrier_eV": 4.54, "hse06_band_gap_eV": 4.62, "interface_energy_J_per_m2": -4.38, "interface_energy_with_no_reservoir_J_per_m2": -1.46, "values_are": "means over the cells", "cells_without_a_result": 0, "barrier_standard_error_eV": 0.27, "barrier_standard_error_is": "from the 0.27 eV by which such a contact's cells usually scatter", "chemical_potentials_against_the_elements_eV": {"Ga": -2.59, "O": -1.72, "Ti": -0.29, "Sb": -0.87}, "cells": [{"contact_face": "(110)", "contact_strains_percent": [5.5, -4.2], "area_angstrom2": 38.7, "formula": "Ga32O56Sb6Ti19", "electron_barrier_eV": 0.08, "hole_barrier_eV": 4.54, "interface_energy_J_per_m2": -4.38, "k_mesh": [6, 4, 1], "largest_force_eV_per_angstrom": 0.103, "relaxation_settled": true, "thickest_mixed_layer_angstrom": 1.0, "contact_atoms": 25, "contact_atoms_over_3.6_angstrom_from_the_semiconductors": 11, "structure_from_the_learned_potential": {"lattice_angstrom": [[5.325, 0.0, 0.0], [0.659, 7.264, 0.0], [-0.607, 1.849, 33.948]], "species": ["Ti", "Ti", "Sb", "Sb", "Ti", "Ti", "Ti", "Ti", "O", "O", "O", "O", "O", "O", "Ga", "Ga", "Ga", "Ga", "O", "O", "O", "O", "O", "O", "Ga", "Ga", "Ga", "Ga", "O", "O", "O", "O", "O", "O", "Ga", "Ga", "Ga", "Ga", "O", "O", "O", "O", "O", "O", "Ga", "Ga", "Ga", "Ga", "O", "O", "O", "O", "O", "O", "Ga", "Ga", "Ga", "Ga", "O", "O", "O", "O", "O", "O", "Ga", "Ga", "Ga", "Ga", "O", "O", "O", "O", "O", "O", "Ga", "Ga", "Ga", "Ga", "O", "O", "O", "O", "O", "O", "Ga", "Ga", "Ga", "Ga", "O", "O", "O", "O", "O", "O", "Ti", "Ti", "Ti", "O", "O", "Sb", "Sb", "Ti", "Ti", "Ti", "Ti", "Ti", "Ti", "Sb", "Sb", "Ti", "Ti", "Ti", "Ti"], "cartesian_positions_angstrom": [[2.397, 6.507, -13.746], [4.575, 1.234, -13.691], [5.053, 5.692, -12.987], [1.942, 2.028, -12.965], [5.022, 3.1, -11.491], [2.201, 4.694, -11.47], [0.38, 0.191, -11.312], [3.017, 0.239, -11.085], [3.736, 4.083, -10.493], [2.326, 6.296, -10.298], [5.449, 1.715, -10.19], [0.993, 4.069, -9.896], [2.79, 1.552, -9.7], [5.101, 6.624, -9.613], [4.618, 4.707, -8.889], [1.397, 2.511, -8.812], [4.29, 1.116, -8.639], [1.691, 6.273, -8.549], [4.781, 2.943, -8.003], [0.849, 0.74, -7.91], [3.198, 5.422, -7.802], [0.52, 5.394, -7.32], [2.144, 2.919, -7.079], [3.538, 0.688, -6.968], [4.352, 6.181, -6.247], [4.057, 2.602, -6.243], [1.98, 4.636, -6.227], [1.665, 1.068, -6.191], [3.881, 4.353, -5.507], [2.433, 6.525, -5.52], [5.5, 1.826, -5.269], [2.834, 1.837, -4.749], [1.2, 4.333, -4.528], [5.115, 6.548, -4.531], [1.357, 2.582, -3.738], [4.298, 1.05, -3.738], [4.627, 4.682, -3.738], [1.687, 6.214, -3.738], [0.873, 0.713, -2.982], [4.781, 2.919, -2.982], [3.157, 5.448, -2.76], [5.819, 5.448, -2.225], [3.536, 0.713, -2.003], [2.119, 2.919, -2.003], [4.349, 6.214, -1.246], [1.965, 4.682, -1.246], [1.635, 1.05, -1.246], [4.019, 2.582, -1.246], [3.865, 4.345, -0.489], [2.449, 6.551, -0.489], [5.49, 1.816, -0.267], [2.827, 1.816, 0.267], [1.203, 4.345, 0.489], [5.111, 6.551, 0.489], [1.357, 2.582, 1.246], [4.298, 1.05, 1.246], [4.627, 4.682, 1.246], [1.687, 6.214, 1.246], [0.873, 0.713, 2.003], [4.781, 2.919, 2.003], [3.157, 5.448, 2.225], [0.494, 5.448, 2.76], [3.536, 0.713, 2.982], [2.119, 2.919, 2.982], [4.349, 6.214, 3.738], [1.965, 4.682, 3.738], [1.635, 1.05, 3.738], [4.019, 2.582, 3.738], [3.857, 4.339, 4.525], [2.454, 6.555, 4.517], [5.492, 1.823, 4.747], [2.828, 1.817, 5.305], [1.2, 4.357, 5.522], [5.096, 6.536, 5.519], [4.308, 1.048, 6.218], [4.61, 4.69, 6.239], [1.687, 6.191, 6.211], [1.375, 2.595, 6.255], [0.848, 0.686, 6.973], [4.818, 2.924, 7.008], [3.124, 5.396, 7.238], [5.727, 5.425, 7.863], [3.555, 0.771, 8.063], [2.104, 2.88, 8.097], [1.592, 0.976, 8.664], [4.269, 6.21, 8.793], [4.106, 2.555, 8.688], [1.92, 4.757, 8.773], [2.504, 6.559, 9.439], [3.798, 4.171, 9.632], [0.232, 1.74, 9.752], [5.03, 6.582, 10.532], [1.382, 4.327, 10.617], [3.35, 1.944, 11.176], [4.92, 0.854, 11.291], [3.018, 3.684, 11.334], [5.803, 5.394, 11.894], [1.414, 7.021, 12.37], [4.158, 4.625, 12.431], [1.44, 3.734, 13.927], [3.578, 0.384, 13.946], [1.56, 6.7, 14.338], [4.143, 4.703, 14.48], [5.193, 2.054, 15.647], [2.55, 2.096, 15.846], [4.408, 6.594, 16.497], [1.422, 4.83, 16.493], [4.061, 3.931, 17.43], [1.087, 0.224, 17.427], [3.761, 1.188, 18.292], [1.377, 2.976, 18.305], [5.567, 5.711, 19.143], [2.906, 5.717, 19.367]]}, "structure_relaxed_in_r2scan": {"lattice_angstrom": [[5.325, 0.0, 0.0], [0.659, 7.264, 0.0], [-0.542, 1.806, 33.863]], "species": ["Ti", "Ti", "Sb", "Sb", "Ti", "Ti", "Ti", "Ti", "O", "O", "O", "O", "O", "O", "Ga", "Ga", "Ga", "Ga", "O", "O", "O", "O", "O", "O", "Ga", "Ga", "Ga", "Ga", "O", "O", "O", "O", "O", "O", "Ga", "Ga", "Ga", "Ga", "O", "O", "O", "O", "O", "O", "Ga", "Ga", "Ga", "Ga", "O", "O", "O", "O", "O", "O", "Ga", "Ga", "Ga", "Ga", "O", "O", "O", "O", "O", "O", "Ga", "Ga", "Ga", "Ga", "O", "O", "O", "O", "O", "O", "Ga", "Ga", "Ga", "Ga", "O", "O", "O", "O", "O", "O", "Ga", "Ga", "Ga", "Ga", "O", "O", "O", "O", "O", "O", "Ti", "Ti", "Ti", "O", "O", "Sb", "Sb", "Ti", "Ti", "Ti", "Ti", "Ti", "Ti", "Sb", "Sb", "Ti", "Ti", "Ti", "Ti"], "cartesian_positions_angstrom": [[2.323, 6.548, -13.736], [4.604, 1.301, -13.677], [4.986, 5.716, -12.969], [1.967, 2.083, -12.943], [5.037, 3.11, -11.454], [2.209, 4.713, -11.478], [0.373, 0.194, -11.312], [3.025, 0.252, -11.069], [3.714, 4.061, -10.459], [2.327, 6.302, -10.276], [5.483, 1.716, -10.149], [0.979, 4.082, -9.869], [2.797, 1.539, -9.646], [5.11, 6.615, -9.561], [4.6, 4.697, -8.898], [1.408, 2.509, -8.815], [4.308, 1.118, -8.63], [1.655, 6.258, -8.563], [4.775, 2.945, -7.966], [0.842, 0.719, -7.871], [3.179, 5.418, -7.768], [0.514, 5.393, -7.272], [2.133, 2.91, -7.04], [3.543, 0.694, -6.933], [4.353, 6.177, -6.252], [4.055, 2.602, -6.24], [1.977, 4.64, -6.232], [1.666, 1.064, -6.195], [3.875, 4.347, -5.476], [2.442, 6.531, -5.482], [5.5, 1.827, -5.237], [2.832, 1.835, -4.715], [1.205, 4.339, -4.504], [5.113, 6.543, -4.506], [1.357, 2.582, -3.738], [4.298, 1.05, -3.738], [4.627, 4.682, -3.738], [1.687, 6.214, -3.738], [0.873, 0.713, -2.982], [4.781, 2.919, -2.982], [3.157, 5.448, -2.76], [5.819, 5.448, -2.225], [3.536, 0.713, -2.003], [2.119, 2.919, -2.003], [4.349, 6.214, -1.246], [1.965, 4.682, -1.246], [1.635, 1.05, -1.246], [4.019, 2.582, -1.246], [3.865, 4.345, -0.489], [2.449, 6.551, -0.489], [5.49, 1.816, -0.267], [2.827, 1.816, 0.267], [1.203, 4.345, 0.489], [5.111, 6.551, 0.489], [1.357, 2.582, 1.246], [4.298, 1.05, 1.246], [4.627, 4.682, 1.246], [1.687, 6.214, 1.246], [0.873, 0.713, 2.003], [4.781, 2.919, 2.003], [3.157, 5.448, 2.225], [0.494, 5.448, 2.76], [3.536, 0.713, 2.982], [2.119, 2.919, 2.982], [4.349, 6.214, 3.738], [1.965, 4.682, 3.738], [1.635, 1.05, 3.738], [4.019, 2.582, 3.738], [3.861, 4.344, 4.494], [2.444, 6.549, 4.486], [5.49, 1.823, 4.713], [2.83, 1.818, 5.268], [1.19, 4.35, 5.482], [5.097, 6.55, 5.487], [4.301, 1.054, 6.242], [4.61, 4.682, 6.239], [1.673, 6.194, 6.211], [1.373, 2.595, 6.253], [0.859, 0.696, 6.94], [4.806, 2.915, 6.989], [3.122, 5.402, 7.174], [5.74, 5.428, 7.798], [3.571, 0.77, 8.045], [2.1, 2.879, 8.035], [1.613, 0.994, 8.65], [4.269, 6.175, 8.795], [4.13, 2.558, 8.733], [1.942, 4.749, 8.744], [2.496, 6.566, 9.368], [3.776, 4.216, 9.551], [0.266, 1.755, 9.728], [5.035, 6.581, 10.474], [1.389, 4.353, 10.539], [3.31, 1.939, 10.931], [4.914, 0.847, 11.269], [2.942, 3.65, 11.351], [5.832, 5.425, 11.84], [1.478, 7.09, 12.29], [4.219, 4.579, 12.289], [1.479, 3.749, 13.872], [3.616, 0.345, 13.86], [1.63, 6.731, 14.211], [4.154, 4.698, 14.322], [5.237, 2.049, 15.547], [2.6, 2.096, 15.755], [4.468, 6.558, 16.44], [1.458, 4.841, 16.439], [4.112, 3.914, 17.342], [1.127, 0.23, 17.335], [3.806, 1.18, 18.214], [1.438, 2.973, 18.227], [5.617, 5.7, 19.04], [2.959, 5.721, 19.253]]}}], "notes_on_the_results": {"notes": ["in cell 1 one or more of the contact's atoms have at least four O neighbours, as in their oxide, which the mixed layer's thickness can miss; the barrier is that of this reacted interface", "in cell 1 the two interfaces together hold much more O than the semiconductor's formula gives, as the search could add and remove atoms; a real contact with less O to draw on could have another barrier", "at electron barriers under 0.27 eV the Fermi level is inside r²SCAN's own conduction band, whose electrons may hold the barrier up", "a negative interface energy may mean that the two crystals gain by reacting, or may come from where a free chemical potential was put in its range. The barrier is that of the arrangements found, and another search could give a different one", "the search could add or remove atoms at the chemical potentials given, as if from a reservoir, and the interface energy includes what that gained; had the two crystals been their only source, with pure elements left over, the same cells would give −1.46 J/m², or less if those elements reacted in turn"]}, "run_times": ["structure search with the learned potential PET-MAD (113 atoms): 430 s on 16 vCPUs (Intel Xeon).", "r²SCAN relaxation in our DFT code (113 atoms): 230 s on 16 vCPUs (Intel Xeon).", "r²SCAN single point in our DFT code (113 atoms): 528 s on 16 vCPUs (Intel Xeon)."]}